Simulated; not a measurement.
{"formula": "Ba2Au4Ga3Bi", "space_group": "P-4m2", "property": "Mössbauer parameters", "of": {"nucleus": "197Au"}, "method": {"name": "r²SCAN", "program": "dft", "known_error": "Those of linear gold(I) were 11 to 38% too small, and those of square-planar gold(III) up to 1.9 mm/s off, most of all where the measured one is near zero."}, "notes": ["Spin–orbit coupling is left out, which can move the gradients at and beside Au and Bi. In our tests it moved some heavy elements' by next to nothing, and Bi's in Bi₂Se₃ by over half.", "Where the asymmetry is near 1, the signs and Vzz's axis say little.", "The line was fitted to shifts from −1.47 to +2.45 mm/s, so one outside that range may be further off."], "values": {"sites": {"Au1": {"isomer_shift_mm_per_s": null, "quadrupole_splitting_mm_per_s": 3.14, "Vzz_1e21_V_per_m2": 29.6, "asymmetry": 0, "Vzz_axis": "along c"}, "Au2": {"isomer_shift_mm_per_s": null, "quadrupole_splitting_mm_per_s": 3.15, "Vzz_1e21_V_per_m2": 29.7, "asymmetry": 0, "Vzz_axis": "along c"}, "Au3": {"isomer_shift_mm_per_s": null, "quadrupole_splitting_mm_per_s": 1.11, "Vzz_1e21_V_per_m2": 9.06, "asymmetry": 0.99}}}, "structure": {"cell": {"a": 4.823, "c": 10.538}, "sites": [["Ba", "2g", 0, 0.5, 0.242], ["Au", "1a", 0, 0, 0], ["Au", "1b", 0.5, 0.5, 0], ["Au", "2g", 0, 0.5, 0.6538], ["Ga", "1c", 0.5, 0.5, 0.5], ["Ga", "2g", 0, 0.5, 0.8964], ["Bi", "1d", 0, 0, 0.5]], "relaxed_in": "r²SCAN", "starting_structure": "a calculated one from the Alexandria database"}, "ground_state": {"method": "r²SCAN", "program": "dft", "energy_above_hull_meV_per_atom": 52, "magnetic_order": "none"}, "notes_on_the_results": {"notes": ["The parameters are for atoms at rest. Velocities are for the γ ray of 77.3 keV. The splitting has the sign of eQVzz, for the ground level's tabulated quadrupole moment Q of +547 mb (Stone, IAEA, INDC(NDS)-0833, 2021). A site's number counts its element's sites in the structure's order.", "At Au1 the isomer shift comes out as +4.76 mm/s.", "At Au2 the isomer shift comes out as +4.64 mm/s.", "At Au3 the isomer shift comes out as +3.74 mm/s.", "At Au3 the asymmetry is so near 1 that the quadrupole splitting and Vzz have no sign.", "By Löwdin's projections in the DFT code, Au1's d orbitals hold 9.62 electrons, and dxy + dx²−y² − (dxz + dyz)/2 − dz² is −0.04, with z along the axis of Vzz; Au2's d orbitals hold 9.63 electrons, and dxy + dx²−y² − (dxz + dyz)/2 − dz² is −0.04, with z along the axis of Vzz; Au3's d orbitals hold 9.62 electrons, and dxy + dx²−y² − (dxz + dyz)/2 − dz² is 0.00, with z along the axis of Vzz. These counts move charge from anions to cations, so they compare only between sites with like neighbours, and to about 0.03 electron. A positive imbalance makes Vzz more positive, but uneven p orbitals, which aren't counted, often outweigh it.", "The isomer shift is against a source in Pt, from the density at the nucleus by a straight line that is fitted to the measured shifts of 12 sites. It misses those by nearly a fifth of their range, so the shift isn't given as a value."]}, "run_times": {"this_property": ["r²SCAN single point with electric field gradients (10 atoms, 1,620 k-points): 2.5 min on 4 vCPUs (Intel Xeon).", "r²SCAN single point with electric field gradients on a coarser k-mesh as a check (10 atoms, 768 k-points): 1.7 min on 4 vCPUs (Intel Xeon).", "r²SCAN single point (10 atoms, 384 k-points): 37 s on 4 vCPUs (AMD EPYC).", "Together these used 19 vCPU-minutes."]}}